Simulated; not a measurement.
{"formula": "Rb7O2I3", "space_group": "Cmmm", "property": "electric field gradients and quadrupole couplings", "method": {"name": "r²SCAN+rVV10", "program": "dft", "known_error": "In our tests on 74 crystals, 83 quadrupole couplings of various elements lay typically 10% from the measured ones, and within 25% four times in five, though small ones can be far off."}, "notes": ["The gradients are for atoms at rest. Vzz is the tensor's principal value of largest size. A coupling is the size of eQVzz/h, for the isotope's tabulated quadrupole moment Q (Stone, IAEA, INDC(NDS)-0833, 2021). A site's number counts its element's sites in the structure's order.", "Spin–orbit coupling is left out, which can move the gradients at and beside I. In our tests it moved some heavy elements' by next to nothing, and Bi's in Bi₂Se₃ by over half.", "The remaining notes are on the crystal's structure and ground state.", "The gap in r²SCAN+rVV10 is typically 20 to 30% too narrow, by our tests."], "caution": "The crystal's structure or ground state is in some doubt; see the notes after the results.", "values": {"sites": {"Rb1": {"Vzz_1e21_V_per_m2": -18.0, "asymmetry": 0.03, "isotope": "87Rb", "quadrupole_coupling_size_MHz": 58.1, "highest_NQR_line_MHz": 29.1}, "Rb2": {"Vzz_1e21_V_per_m2": -6.62, "asymmetry": 0.32, "isotope": "87Rb", "quadrupole_coupling_size_MHz": 21.4, "highest_NQR_line_MHz": 10.9}, "Rb3": {"Vzz_1e21_V_per_m2": -16.7, "asymmetry": 0.07, "isotope": "87Rb", "quadrupole_coupling_size_MHz": 53.9, "highest_NQR_line_MHz": 27.0}, "Rb4": {"Vzz_1e21_V_per_m2": -19.4, "asymmetry": 0.08, "isotope": "87Rb", "quadrupole_coupling_size_MHz": 62.5, "highest_NQR_line_MHz": 31.3}, "O": {"Vzz_1e21_V_per_m2": -1.01, "asymmetry": 0.18, "isotope": "17O", "quadrupole_coupling_size_MHz": 0.628, "highest_NQR_line_MHz": 0.187}, "I1": {"Vzz_1e21_V_per_m2": -2.56, "asymmetry": 0.28, "Vzz_axis": "along b", "isotope": "127I", "quadrupole_coupling_size_MHz": 42.6, "highest_NQR_line_MHz": 12.6}, "I2": {"Vzz_1e21_V_per_m2": 6.07, "asymmetry": 0.4, "Vzz_axis": "along c", "isotope": "127I", "quadrupole_coupling_size_MHz": 101, "highest_NQR_line_MHz": 29.4}}}, "structure": {"cell": {"a": 5.58, "b": 27.8, "c": 5.444}, "sites": [["Rb", "2a", 0, 0, 0], ["Rb", "4i", 0, 0.1949, 0], ["Rb", "4i", 0, 0.4024, 0], ["Rb", "4j", 0, 0.0981, 0.5], ["O", "4i", 0, 0.1005, 0], ["I", "2c", 0.5, 0, 0.5], ["I", "4j", 0, 0.3103, 0.5]], "relaxed_in": "r²SCAN+rVV10", "starting_structure": "a calculated one from the Alexandria database"}, "ground_state": {"method": "r²SCAN+rVV10", "program": "dft", "energy_above_hull_meV_per_atom": 9, "magnetic_order": "none"}, "notes_on_the_results": {"notes": ["By Löwdin's projections, I1's p orbital along the axis of Vzz holds 1.90 electrons, and the two across it 1.89 each on average; I2's p orbital along the axis of Vzz holds 1.89 electrons, and the two across it 1.91 each on average. These counts move charge from anions to cations, so they compare only between sites with like neighbours, and to about 0.03 electron. In our tests an imbalance of under 0.2 electron followed the gradient poorly.", "The remaining notes are on the crystal's structure and ground state.", "The crystal's strongest bonds, judged by their lengths, formed layers before its relaxation, and now form a three-dimensional network."]}, "run_times": {"this_property": ["r²SCAN+rVV10 single point with electric field gradients (12 atoms, 100 k-points): 42 s on 4 vCPUs (Intel Xeon).", "r²SCAN+rVV10 single point (12 atoms, 100 k-points): 54 s on 4 vCPUs (Intel Xeon).", "Together these used 6.4 vCPU-minutes."]}}